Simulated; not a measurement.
{"formula": "Sr4CaS5", "space_group": "I4/mmm", "property": "lattice thermal conductivity", "of": {"temperature_K": 300}, "method": {"name": "the phonons' Boltzmann equation with three-phonon, four-phonon and isotope scattering, and wave-like tunnelling between branches, on forces from r²SCAN+rVV10", "program": "The DFT code, phono3py 4.13 and FourPhonon 1.3, with our own scripts for the force constants", "known_error": "In our test of r²SCAN near 300 K on 44 crystals that are bonded in three dimensions, it lay typically 13% above single crystals' measured values and 50% above polycrystals', and one in ten was off by a factor of 2."}, "notes": ["Sr and Ca are ordered here on sites with like surroundings, over which a real sample may mix them at random. The conductivity is the ordered model's. Scattering by disorder is left out, so the disordered alloy's may be several times lower, above all where it mixes unlike masses.", "The conductivity is a mean over directions, for the perfect lattice as it is at 0 K, whether or not that survives to this temperature.", "The force constants were fitted to the forces in 82 randomly displaced supercells, with Born charges found by perturbation theory with r²SCAN.", "The strongest bonds set the cubic forces' share, which says little of a loosely held atom.", "The carriers' medians are weighted by the heat that each mode carries, and that of the free path needn't be the product of the other two. These medians follow whichever modes still carry the heat, so more scattering can raise them.", "Branches are counted from the lowest at each wavevector.", "The phonons' mesh has 1,014 wavevectors, and a listed mode's share of the heat is that of all its equivalent wavevectors together. The modes nearest Γ also stand for the longer waves that the mesh misses, so their shares, and those of the lowest frequencies, depend on the mesh.", "Tunnelling between branches is in the conductivity, and is left out of the shares of the heat and of the medians.", "An element's sites are numbered in the order in which the structure lists them.", "Wavevectors q are in the reciprocal axes of the conventional cell.", "The remaining notes are on the crystal's structure and ground state.", "The gap in r²SCAN+rVV10 is typically 20 to 30% too narrow, by our tests."], "values": {"conductivity_W_per_m_K": 8.9, "conductivity_by_axis_W_per_m_K": {"a": 10, "b": 10, "c": 6.7}, "isotopically_pure_conductivity_W_per_m_K": 9.0, "conductivity_in_100_nm_grains_W_per_m_K": 5.0, "conductivity_by_axis_within_one_100_nm_grain_W_per_m_K": {"a": 5.9, "b": 5.9, "c": 3.2}, "frequency_below_which_heat_is_carried_in_100_nm_grains_cm-1": {"50%": 86, "90%": 148}, "percent_of_heat_by_the_lowest_three_branches_in_100_nm_grains": 45, "lattice_thermal_diffusivity_mm2_per_s": 6.0, "isochoric_heat_capacity_MJ_per_m3_K": 1.48, "heat_carriers": {"median_free_path_nm": 47, "median_speed_km_per_s": 2.7, "median_lifetime_ps": 17, "percent_of_heat_capacity_that_carries_half_the_heat": 1.6}, "frequency_below_which_heat_is_carried_cm-1": {"50%": 62, "90%": 132}, "percent_of_heat_by_frequency_cm-1": {"0 to 20": 10, "20 to 40": 26, "40 to 60": 13, "60 to 80": 16, "80 to 100": 15, "100 to 120": 9, "120 to 140": 5, "140 to 160": 4, "over 160": 4}, "percent_of_heat_by_branch": {"1": 31, "2": 16, "3": 16, "4": 6, "5": 6, "6": 4, "7 to 30": 22}, "modes_that_carry_the_most_heat": [{"branch": 3, "at": "q = (1/13, 0, 1/3)", "equivalent_wavevectors": 8, "frequency_cm-1": 37, "speed_km_per_s": 5.1, "lifetime_ps": 84, "percent_of_heat": 5.4}, {"branch": 1, "at": "q = (1/13, 0, 0)", "equivalent_wavevectors": 4, "frequency_cm-1": 17, "speed_km_per_s": 2.9, "lifetime_ps": 390, "percent_of_heat": 4.9}, {"branch": 1, "at": "q = (1/13, 1/13, 1/3)", "equivalent_wavevectors": 8, "frequency_cm-1": 26, "speed_km_per_s": 2.7, "lifetime_ps": 220, "percent_of_heat": 3.4}, {"branch": 1, "at": "q = (1/13, 1/13, 0)", "equivalent_wavevectors": 4, "frequency_cm-1": 23, "speed_km_per_s": 2.6, "lifetime_ps": 300, "percent_of_heat": 2.5}, {"branch": 2, "at": "q = (0, 0, 1/3)", "equivalent_wavevectors": 2, "frequency_cm-1": 11, "speed_km_per_s": 2.8, "lifetime_ps": 790, "percent_of_heat": 2.4}, {"branch": 1, "at": "q = (0, 0, 1/3)", "equivalent_wavevectors": 2, "frequency_cm-1": 11, "speed_km_per_s": 2.8, "lifetime_ps": 790, "percent_of_heat": 2.4}, {"branch": 2, "at": "q = (1/13, 1/13, 0)", "equivalent_wavevectors": 4, "frequency_cm-1": 24, "speed_km_per_s": 2.7, "lifetime_ps": 250, "percent_of_heat": 2.2}, {"branch": 1, "at": "q = (1/13, 1/13, 2/3)", "equivalent_wavevectors": 8, "frequency_cm-1": 32, "speed_km_per_s": 2.7, "lifetime_ps": 160, "percent_of_heat": 2.0}], "heat_capacity_weighted_anharmonic_linewidth_percent_of_frequency": 1.2, "cubic_forces_at_classical_thermal_displacements_percent_of_harmonic": 17, "four_phonon_percent_of_heat_carrying_phonons_scattering": 8, "tunnelling_percent_of_conductivity": 3}, "structure": {"cell": {"a": 4.214, "c": 29.733}, "sites": [["Sr", "4e", 0, 0, 0.199], ["Sr", "4e", 0, 0, 0.4017], ["Ca", "2a", 0, 0, 0], ["S", "2b", 0, 0, 0.5], ["S", "4e", 0, 0, 0.0969], ["S", "4e", 0, 0, 0.3004]], "relaxed_in": "r²SCAN+rVV10", "starting_structure": "a calculated one from the Alexandria database"}, "ground_state": {"method": "r²SCAN+rVV10", "program": "dft", "energy_above_hull_meV_per_atom": 15, "magnetic_order": "none"}, "notes_on_the_results": {"notes": ["The conductivity would be 13% higher without four-phonon scattering, and unchanged in the relaxation-time approximation.", "Our own correction for the longest sound waves, which phono3py's mesh samples poorly, gives 9% of the conductivity.", "The grains' walls are taken to scatter every phonon. The conductivity in grains includes 0.23 W/(m K) of tunnelling, which was calculated again with the walls' scattering added to the modes' widths. The values by axis within one grain include tunnelling.", "By the fitted force constants, the lowest optical mode at Γ is 55 cm⁻¹, moving the atoms mostly perpendicular to c, with 77% of its kinetic energy on Sr (56% on Sr2 and 22% on Sr1) and 23% on S (16% on S2); and the lowest mode of the waves that double the cell, at the zone-boundary point q = (0, 0, 1), is 30 cm⁻¹, moving the atoms mostly perpendicular to c, with 74% of its kinetic energy on Sr (55% on Sr1 and 20% on Sr2) and 26% on S (19% on S3). Under 40 cm⁻¹ the fit can be off by tens of cm⁻¹, and can hide a weak instability. A mode can be low because its atoms are heavy, so these shares needn't show which atom is held most loosely.", "A separate calculation of its harmonic spectrum, by frozen waves, found no imaginary mode at its own wavevectors."]}, "run_times": {"this_property": ["Drawing of randomly displaced supercells: 1 s on 4 vCPUs (AMD EPYC).", "r²SCAN+rVV10 single point, 84 runs: from 5 s (50 atoms, 4 k-points) to 23 s (50 atoms, 18 k-points) on 16 vCPUs, summing to 16 min.", "r²SCAN+rVV10 single point, 2 runs (40 atoms, 4 k-points): 19 to 21 s each on 4 vCPUs (AMD EPYC).", "r²SCAN DFPT permittivity and Born charges with their ground state (10 atoms, 81 k-points, further k-points of its own for the field's response): 19 s on 16 vCPUs (AMD EPYC).", "phono3py and FourPhonon, phonon Boltzmann transport with three-phonon scattering and randomly sampled four-phonon processes, after a fit of force constants to given forces (10 atoms, 1,014 three-phonon q-points): 5.3 min on 16 vCPUs (AMD EPYC).", "Together these used 5.8 vCPU-hours."]}}